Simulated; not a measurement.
{"formula": "YNb2Ge2", "space_group": "I4/mmm", "property": "plasma frequency and Fermi velocity", "method": {"name": "r²SCAN", "program": "The DFT code and BoltzTraP2 26.3.1", "known_error": "In our tests on 28 metals, its plasma frequencies missed the measured ones by 13% in the median and were mostly too high, most of all in the magnets Fe and FeSn, at 1.7 and 2.6 times the measured."}, "notes": ["BoltzTraP2 interpolated the bands from 525 irreducible k-points. The sums over the Fermi surface are at 300 K, without spin–orbit coupling. The plasma frequency is Drude's, unscreened. All electrons are taken to have one mean free path λ, which isn't calculated. Correlations that make electrons heavier are left out."], "values": {"plasma_frequency_eV": 4.0, "rms_fermi_velocity_1e5_m_per_s": 6.21, "resistivity_times_mean_free_path_1e-16_ohm_m2": 20.8, "lowest_plasma_frequency_eV": 2.41, "highest_plasma_frequency_eV": 4.6, "resistivity_times_mean_free_path_along_best_axis_1e-16_ohm_m2": 16.8, "resistivity_times_mean_free_path_along_worst_axis_1e-16_ohm_m2": 39.8}, "structure": {"cell": {"a": 4.039, "c": 11.989}, "sites": [["Y", "2a", 0, 0, 0], ["Nb", "4d", 0, 0.5, 0.25], ["Ge", "4e", 0, 0, 0.3971]], "relaxed_in": "r²SCAN", "starting_structure": "a calculated one from the Open Quantum Materials Database"}, "ground_state": {"method": "r²SCAN", "program": "dft", "energy_above_hull_meV_per_atom": 57, "magnetic_order": "none"}, "notes_on_the_results": {"notes": ["The plasma frequency is 4.60 eV in the ab plane and 2.41 along c, with a root mean square of 4.00. On their own k-mesh, these sums have 0.31 states per eV and atom at the Fermi level.", "The resistivity times λ is 16.8 × 10⁻¹⁶ Ω m² in the ab plane and 39.8 along c, with a harmonic mean of 20.8."]}, "run_times": {"this_property": ["r²SCAN single point with band energies, 4 runs (5 atoms, 512 k-points): from 10 s (bands at 87 k-points) to 20 s (bands at 320 k-points) on 4 vCPUs (AMD EPYC), summing to 56 s.", "r²SCAN single point with band energies (5 atoms, 512 k-points, bands at 525 k-points): 7 s on 16 vCPUs (AMD EPYC).", "BoltzTraP2, band interpolation and Boltzmann transport, 3 runs (5 atoms, 4 bands): from 6 s (187 irreducible k-points) to 9 s (525 irreducible k-points) on 4 vCPUs (AMD EPYC), summing to 23 s.", "Together these used 7.1 vCPU-minutes."]}}